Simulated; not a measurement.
{"formula": "Cd3TeS2", "space_group": "Fdd2", "property": "point defect", "of": {"defect": "interstitial S"}, "method": {"name": "r²SCAN+rVV10 supercell at one k-point, searched from several starting structures in PBEsol, corrected for its size, and set against HSE06's band edges", "program": "VASP 6.6.1, with our DFT code for the band edges and the permittivity, and pydefect 0.10.1 for the correction"}, "notes": ["Charges from +2 to −2 were calculated, in a supercell of 72 atoms whose images lie 12.1 Å apart. There, at one mean-value k-point, away from Γ, VASP relaxed 16 defect structures with PBEsol, and then, with r²SCAN+rVV10, the best at each charge that the defect held. A relaxation stops, often at its first step in the second functional, once it is predicted to gain under 4 meV more in the first or 8 meV in the second, and that gain is counted. One that runs out of steps may have up to 50 meV left. The size correction (after Kumagai and Oba) uses a static permittivity of 9.8 to 9.9 by axis.", "The remaining notes are on the crystal's structure and ground state.", "Without spin–orbit coupling, a narrow gap in r²SCAN+rVV10 of a compound of Sb, Te, Hg or Tl can be too wide as well as too narrow."], "caution": "Some of these results are doubtful; see the notes after them.", "structure": {"cell": {"a": 8.579, "b": 25.74, "c": 12.114}, "sites": [["Cd", "16b", 0.0005, 0.2406, 0], ["Cd", "16b", 0.0184, 0.4186, 0.5164], ["Cd", "16b", 0.0182, 0.0783, 0.511], ["Te", "16b", 0.0017, 0.3295, 0.1331], ["S", "8a", 0, 0, 0.1355], ["S", "8a", 0, 0, 0.6361], ["S", "16b", 0.0006, 0.164, 0.1334]], "relaxed_in": "r²SCAN+rVV10", "starting_structure": "a calculated one from the Alexandria database"}, "values": {"host_band_gap_eV": 1.67, "stable_charges": [2, 1, 0], "transition_levels": [{"charges": "+2/+1", "above_valence_band_eV": 0.06, "below_conduction_band_eV": 1.61}, {"charges": "+1/0", "above_valence_band_eV": 0.2, "below_conduction_band_eV": 1.47}], "formation_energy_with_fermi_level_at_valence_band_top_eV": {"+2": 1.28, "+1": 1.34, "0": 1.55}, "formation_energy_with_fermi_level_in_mid_gap_eV": 1.55, "growth_for_these_energies": {"favours_the_defect": "most", "chemical_potentials_from_elements_at_0_K_eV": {"S": -0.54}, "in_equilibrium_with": ["the phases into which the crystal would decompose, in its place", "elemental Te", "solid CdS from the Materials Project", "solid CdTe from the Materials Project"]}, "opposite_growth": {"chemical_potentials_from_elements_at_0_K_eV": {"S": -1.57}, "in_equilibrium_with": ["the phases into which the crystal would decompose, in its place", "elemental Cd", "solid CdS from the Materials Project"], "adds_to_formation_energy_eV": 1.03}, "unpaired_electrons": {"+2": 0, "+1": 1, "0": 0}, "capture_of_a_carrier": {"charge_before": 1, "captures": "electron", "zero_phonon_line_eV": 1.47, "relaxation_energy_eV": 0.27, "mean_phonon_energy_meV": 29, "huang_rhys_factor": null, "classical_barrier_to_nonradiative_capture_eV": 1.32, "emission_peak_if_radiative_eV": 1.2, "emission_width_at_300_K_eV": 0.29}}, "ground_state": {"method": "r²SCAN+rVV10", "program": "our DFT code", "energy_above_hull_meV_per_atom": 23, "magnetic_order": "none"}, "notes_on_the_results": {"notes": ["Aligned by the mean electrostatic potential, HSE06's valence-band top lies 0.28 eV below r²SCAN+rVV10's, and its conduction-band bottom 0.23 eV above r²SCAN+rVV10's, whose gap is 1.17 eV with the supercell's settings. These values leave out spin–orbit coupling, which narrows the ground state's gap by 0.10 eV. Unless it is said below, a deep level stays put while those edges move, so its depth changes by that edge's shift.", "At a charge of 0, it has 1 S at 2.07 Å and 1 Cd at 2.51 Å, and one S atom has moved 1.1 Å away from it. At a charge of +1, with one unpaired electron and 55% of the atoms' spin on two S, it has 1 S at 2.01 Å, and one S atom has moved 1.0 Å away from it. At a charge of +2, it has 1 S at 2.08 Å and 1 Te at 2.52 Å, and one Cd atom has moved 1.3 Å away from it.", "These energies put the crystal 23 meV per atom above its competing phases of other formulas, which is within the functional's error, so it is taken as level with them, which narrows the chemical potentials' range or fixes them. From its element at 0 K, whatever else that would form, it costs 0.54 eV less.", "At a charge of +1 the defect can capture an electron from the conduction-band bottom, which frees 1.47 eV. The atoms then move, by 5.0 amu^½ Å in mass-weighted distance, and give 0.27 eV to phonons, so the emission peaks at 1.20 eV. Of that relaxation, 0.08 eV is the correction for the cell's size, mostly for the ions' polarisation beyond it. The motion and its forces are only those within the cell. By the forces that set off that motion, the phonons' mean energy is 29 meV, and so the Huang–Rhys factor is 9.5. That makes the band 0.21 eV wide at half its height in the cold, and 0.29 eV at 300 K. The two states' parabolas cross 1.3 eV up, which is the classical barrier to capture without light. Any error in HSE06's gap passes into these energies. Stiff modes rule the phonons' mean energy, and far softer ones the atoms' motion, so that Huang–Rhys factor can't be trusted. In our tests in GaN, this method's emission peaks were 0.15 to 0.9 eV too low.", "That near the valence-band top, and at so high a charge, (+2/+1) may not lie in the gap at all, given the error of the correction for the cell's size.", "With the Fermi level at the valence-band top, the formation energy is 4.25 eV at a charge of −1 and 6.14 eV at −2. By these runs those charges are never stable, and in a larger cell the defect may not keep them.", "The level (+2/+1) lies inside r²SCAN's own valence band, and would leave the gap if it moved with that edge to HSE06's. The level (+1/0) lies inside r²SCAN's own valence band, and would leave the gap if it moved with that edge to HSE06's. The charge +1 is stable by only 0.07 eV, which is within this method's error, so it may not be stable at all. Each charge's spin was chosen at a k-point that splits degenerate levels, and in PBEsol unless another came close there, so a higher one may be the true one. Only its likeliest places were calculated, so a lower one may have been missed. Only the nearest neighbours are listed, so longer bonds may be left out."], "on_the_method": {"known_error": "This sort of defect wasn't checked systematically, but donors' levels deeper than 0.1 eV were 0.4 eV from measured ones on average, and anion vacancies' 0.6 eV; formation energies were 0.5 eV off for Schottky and Frenkel pairs, nearly all in halides, and a like calculation of neutral oxygen vacancies was 0.8 eV off."}}, "run_times": {"this_property": ["Our DFT code, r²SCAN single point (24 atoms, 15 k-points): 34 s on 4 vCPUs (AMD EPYC).", "Our DFT code, r²SCAN single point (24 atoms, 75 k-points): 25 s on 16 vCPUs (AMD EPYC).", "Our DFT code, r²SCAN single point with band energies (24 atoms, 15 k-points, bands at 33 k-points): 31 s on 16 vCPUs (AMD EPYC).", "Our DFT code, r²SCAN single point with band energies (24 atoms, 15 k-points, bands at 4 k-points): 37 s on 4 vCPUs (AMD EPYC).", "Our DFT code, HSE06 single point (24 atoms, 32 k-points): 5.4 min on 32 vCPUs (AMD EPYC).", "Our DFT code, r²SCAN single point with band energies (24 atoms, 32 k-points, bands at 4 k-points): 42 s on 4 vCPUs (AMD EPYC).", "Our DFT code, r²SCAN DFPT Γ-point phonons, permittivity and Born charges with their ground state (24 atoms, 48 k-points, further k-points of its own for the field's response): 7.0 min on 16 vCPUs (AMD EPYC).", "pydefect, finite-size charge corrections, 16 runs: 2 to 3 s each on 4 vCPUs, summing to 33 s.", "Its runs, timed or not, include those on the perfect crystal, and any on an element, but not those behind its hull of competing phases."]}}